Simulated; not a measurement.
{"formula": "Sr6Rh2Sn", "space_group": "Immm", "property": "plasma frequency and Fermi velocity", "method": {"name": "r²SCAN", "program": "The DFT code and BoltzTraP2 26.3.1", "known_error": "In our tests on 28 metals, its plasma frequencies missed the measured ones by 13% in the median and were mostly too high, most of all in the magnets Fe and FeSn, at 1.7 and 2.6 times the measured."}, "notes": ["BoltzTraP2 interpolated the bands from 171 irreducible k-points. The sums over the Fermi surface are at 300 K, without spin–orbit coupling. The plasma frequency is Drude's, unscreened. All electrons are taken to have one mean free path λ, which isn't calculated. Correlations that make electrons heavier are left out.", "These are the figures of the magnetic order that is given, and can change much with that order.", "The remaining notes are on the crystal's structure and ground state.", "The magnetic orders were compared without spin–orbit coupling, which is strong on Rh, and can change which is lowest.", "r²SCAN can give a metal moments that are too large, or that the real one lacks, and can choose the wrong order."], "values": {"plasma_frequency_eV": 1.64, "rms_fermi_velocity_1e5_m_per_s": 3.32, "resistivity_times_mean_free_path_1e-16_ohm_m2": 69.2, "lowest_plasma_frequency_eV": 1.09, "highest_plasma_frequency_eV": 2.3, "resistivity_times_mean_free_path_along_best_axis_1e-16_ohm_m2": 39.7, "resistivity_times_mean_free_path_along_worst_axis_1e-16_ohm_m2": 118, "spin_polarisation_of_current_percent": -42}, "structure": {"cell": {"a": 10.346, "b": 10.414, "c": 11.307}, "sites": [["Sr", "8l", 0, 0.2972, 0.2336], ["Sr", "8m", 0.1888, 0, 0.171], ["Sr", "8n", 0.2913, 0.3186, 0], ["Rh", "4g", 0, 0.1303, 0], ["Rh", "4i", 0, 0, 0.3869], ["Sn", "2b", 0, 0.5, 0.5], ["Sn", "2d", 0.5, 0, 0.5]], "relaxed_in": "r²SCAN", "starting_structure": "a calculated one from the Alexandria database"}, "ground_state": {"method": "r²SCAN", "program": "dft", "energy_above_hull_meV_per_atom": 39, "magnetic_order": "ferromagnetic"}, "notes_on_the_results": {"notes": ["The plasma frequency is 2.30 eV along b, 1.27 along c and 1.09 along a, with a root mean square of 1.64.", "The resistivity times λ is 39.7 × 10⁻¹⁶ Ω m² along b, 103 along c and 118 along a, with a harmonic mean of 69.2.", "The mean plasma frequency is 0.88 eV for the majority spin and 1.39 eV for the minority spin, which add in squares. In these sums the two spins have 0.09 and 0.23 states per eV and atom, with root-mean-square velocities of 3.33 and 3.32 × 10⁵ m/s. With one relaxation time, the current's spin polarisation is 42%, in favour of the minority spin."]}, "run_times": {"this_property": ["r²SCAN single point with band energies, 5 runs (18 atoms, 192 k-points, spin-polarised): from 62 s (bands at 64 k-points) to 4.6 min (bands at 320 k-points) on 16 vCPUs, summing to 12 min.", "BoltzTraP2, band interpolation and Boltzmann transport, 3 runs (18 atoms, 13 bands): from 4 s (27 irreducible k-points) to 4 s (171 irreducible k-points) on 4 vCPUs (AMD EPYC), summing to 12 s.", "Together these used 3.2 vCPU-hours."]}}